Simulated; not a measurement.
{"formula": "Li3CeY2Te6", "space_group": "C2/m", "property": "relaxed structure and formation energy", "method": {"name": "r²SCAN+rVV10", "program": "dft", "known_error": "On compounds with a large volume per atom in our tests, it missed measured formation enthalpies by 0.06 eV per atom and volumes by 1.7% on average. Its competing phases and elements may have used any of our builds. Put on one zero, their energies agreed within 0.13 meV per atom in nine of ten, but about one magnetic run in fifty ended in another state."}, "notes": ["A learned potential took the relaxation's first steps, and DFT finished it. No distortion of lower symmetry was looked for, except any that an order of spins or orbitals brings, so the crystal may be unstable against one.", "The values with spin–orbit coupling rest on a further run, with no atom moved and the spins started along c. All the others leave it out.", "The hull is built from a list of measured and predicted phases of these elements, in the same method. Most of those were relaxed by a learned potential and then loosely by DFT, which in a few left the potential's cell as it was.", "In our tests the cohesive energies of 22 transition metals missed by 0.4 eV per atom on average, and a compound carries its elements' errors in proportion.", "A label such as Li1 counts that element's sites, in the structure's order.", "The formation energy is relative to bcc Li, fcc Ce, hcp Y (ferromagnetic in r²SCAN+rVV10, unlike the real metal; the moments lower that metal by about 40 meV per Y atom) and trigonal Te.", "Our list of phases has no other structure of this formula, so none was compared.", "r²SCAN leaves the 4f electron of trivalent Ce at the Fermi level, which can make an insulator a metal. A partly filled 4f shell has several states in r²SCAN, and a calculation can end in one that is up to 0.1 eV per atom above the lowest.", "Beside the open 4f shell of trivalent Ce, Eu or Yb, the gap in r²SCAN+rVV10 usually opens at the 4f levels, and was 4 to 8 times too narrow in our tests on five oxides.", "r²SCAN+rVV10 can choose the wrong magnetic order, or give one to a crystal that really has none.", "The moment on Ce is the spin alone, without the orbital moment, which opposes the spin and is usually larger."], "caution": "Some of these results are doubtful; see the notes after them.", "values": {"formation_energy_eV_per_atom": -1.524, "energy_above_hull_meV_per_atom": 7, "cohesive_energy_eV_per_atom": 4.27, "band_gap_eV": 0.74, "gap_is_direct": true, "least_direct_gap_eV": 0.74, "density_g_per_cm3": 5.23, "volume_Å3_per_atom": 29.21, "magnetic_order": "ferromagnetic", "kind_of_order_is_decided_in_this_method": false, "net_moment_μB_per_formula_unit": 1.0, "formation_energy_with_spin_orbit_eV_per_atom": -1.516, "band_gap_with_spin_orbit_eV": 0.68, "dimensions_of_bonding": 3, "is_polar": false, "nearest_neighbours_Å": {"Li–Te": 2.99, "Y–Te": 3.08, "Ce–Te": 3.17}, "neighbours": {"Li1": "6 Te (2 at 2.99 and 4 at 3.08 Å) [LiTe₆ octahedron, angles 86 to 94°]", "Li2": "6 Te (2 at 3.00, 2 at 3.07 and 2 at 3.08 Å) [LiTe₆ octahedron, angles 88 to 94°]", "Ce": "6 Te at 3.17 Å [CeTe₆ octahedron]", "Y": "6 Te (4 at 3.08 and 2 at 3.09 Å) [YTe₆ octahedron]", "Te1": "3 Li (1 at 2.99 and 2 at 3.07 Å), 2 Y at 3.09 Å and 1 Ce at 3.17 Å", "Te2": "3 Li (1 at 3.00 and 2 at 3.08 Å), 2 Y at 3.08 Å and 1 Ce at 3.17 Å"}, "lowest_mixture_of_other_formulas": [{"formula": "LiYTe2", "space_group": "R-3m", "share_of_atoms": 0.667, "formation_energy_eV_per_atom": -1.532, "structure_is_by_analogy": true}, {"formula": "Ce2Te3", "space_group": "Pnma", "share_of_atoms": 0.208, "formation_energy_eV_per_atom": -1.74, "structure_is_from": "the Materials Project"}, {"formula": "Li2Te", "space_group": "Fm-3m", "share_of_atoms": 0.125, "formation_energy_eV_per_atom": -1.178, "structure_is_from": "the Materials Project"}], "energy_above_that_mixture_meV_per_atom": 7}, "structure": {"cell": {"a": 7.589, "b": 13.146, "c": 7.467, "beta": 109.81}, "sites": [["Li", "2a", 0, 0, 0], ["Li", "4g", 0, 0.3337, 0], ["Ce", "2d", 0, 0.5, 0.5], ["Y", "4h", 0, 0.1668, 0.5], ["Te", "4i", 0.2436, 0, 0.7582], ["Te", "8j", 0.243, 0.1712, 0.2428]], "relaxed_in": "r²SCAN+rVV10", "before_relaxation": {"source": "a calculated one from the Alexandria database", "space_group": "C2/m", "cell": {"a": 7.604, "b": 13.174, "c": 7.505, "beta": 109.71}, "sites": [["Li", "2a", 0, 0, 0], ["Li", "4g", 0, 0.3326, 0], ["Ce", "2d", 0, 0.5, 0.5], ["Y", "4h", 0, 0.1666, 0.5], ["Te", "4i", 0.2451, 0, 0.7588], ["Te", "8j", 0.2437, 0.1706, 0.2423]]}}, "notes_on_the_results": {"notes": ["Another state ties with parallel spins, which are shown by convention.", "Through its 6 Te, each Li shares edges with 6 Li, 2 Ce and 4 Y, and corners with 2 Ce and 4 Y. Through its 6 Te, Ce shares edges with 6 Li and 6 Y, and corners with 6 Li. Through its 6 Te, Y shares edges with 6 Li, 3 Ce and 3 Y, and corners with 6 Li.", "The magnetic order is undecided, since the lowest states are too close to rank with confidence. The spins lie 7.5 Å or more apart and hardly couple, so they would be paramagnetic at all but the lowest temperatures.", "The band gap is direct, at the zone-boundary point k = (0, 1, 0). Both edges of the gap belong to the majority spin. Here k is in the reciprocal axes of the conventional cell."]}, "run_times": {"relaxation_and_ground_state": ["The learned potential PET-MAD, first guess at the structure, which DFT may not use (12 atoms): 14 s on 4 vCPUs (AMD EPYC).", "r²SCAN+rVV10 single point (12 atoms, 3×3×3 k-mesh, spin-polarised): 2.6 min on 4 vCPUs (Intel Xeon).", "r²SCAN+rVV10 single point, 8 runs (spin-polarised): from 20 s (12 atoms, 4×4×4 k-mesh, light settings) to 2.8 min (12 atoms, 160 k-points) on 16 vCPUs, summing to 9.0 min.", "r²SCAN+rVV10 relaxation (12 atoms, 4×4×4 k-mesh, spin-polarised, 5 steps): 2.6 min on 16 vCPUs (Intel Xeon).", "r²SCAN+rVV10 single point (12 atoms, 4×4×4 k-mesh, light settings): 31 s on 4 vCPUs (Intel Xeon).", "r²SCAN+rVV10 single point, 2 runs (24 atoms, 32 k-points, spin-polarised, light settings): 19 to 41 s each on 16 vCPUs.", "r²SCAN+rVV10 single point with band energies, 4 runs (12 atoms, spin-polarised): from 38 s (36 k-points, bands at 13 k-points) to 2.0 min (120 k-points, bands at 138 k-points) on 16 vCPUs (Intel Xeon), summing to 5.0 min.", "r²SCAN+rVV10+SOC single point with band energies (12 atoms, 36 k-points, bands at 13 k-points): 18 min on 16 vCPUs (Intel Xeon).", "Together these used 9.6 vCPU-hours."]}}